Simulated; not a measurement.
{"formula": "Ba6RhP2Cl3", "space_group": "C2/m", "property": "Bader charges", "method": {"name": "r²SCAN+rVV10, with Bader's analysis of the density", "program": "our DFT code", "known_error": "In our tests on over 100 crystals, our DFT code's and VASP's mean charges of an element differed by 0.01 e in the median, and by about 0.3 e at most, in perchlorates, where our DFT code's match a calculation with all the electrons."}, "notes": ["A Bader charge is not an oxidation state: in a salt it's usually smaller, and in an alloy it also counts how the atoms share the space.", "Our own script averages the atoms' charges, and gives any maximum of the density on a bond between two like atoms of a non-metal or metalloid to those atoms.", "The remaining notes are on the crystal's structure and ground state.", "In our tests on compounds of Rh, Ir, Pd, Pt or Au with oxygen or a halogen, the gap in r²SCAN+rVV10 was typically 30 to 50% narrower than HSE06's, which may itself be too wide."], "values": {"mean_charges_e": {"Ba": 1.32, "Rh": -1.58, "P": -1.86, "Cl": -0.88}, "mean_basin_volumes_Å3": {"Ba": 29.5, "Rh": 38.0, "P": 41.6, "Cl": 36.2}}, "structure": {"cell": {"a": 7.916, "b": 13.711, "c": 7.948, "beta": 109.4}, "sites": [["Ba", "4i", 0.2504, 0, 0.7789], ["Ba", "8j", 0.2364, 0.1623, 0.2223], ["Rh", "2a", 0, 0, 0], ["P", "4g", 0, 0.3333, 0], ["Cl", "2d", 0, 0.5, 0.5], ["Cl", "4h", 0, 0.1678, 0.5]], "relaxed_in": "r²SCAN+rVV10", "starting_structure": "a calculated one from the Alexandria database"}, "ground_state": {"method": "r²SCAN+rVV10", "program": "our DFT code", "energy_above_hull_meV_per_atom": 0, "magnetic_order": "none"}, "run_times": {"this_property": ["Our DFT code, r²SCAN+rVV10 single point with Bader charges (12 atoms, 96 k-points): 18 s on 16 vCPUs (Intel Xeon)."]}}